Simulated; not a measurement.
{"molecule": "La(vinyl)3", "what": "The cross section and rate for the ionisation of trivinyllanthanum by electrons, with its polarisability, in the gas", "formula": "C6H9La", "ligands": {"vinyl": "vinyl"}, "about": "Each species is calculated as one molecule in vacuum, in its lowest form found. Molecules are chosen to fill series, and some have never been made.", "note": "La(vinyl)3 has 3 further La–C contacts at a bonding distance (2.81, 2.84, 2.85 Å) and 3 further La–H contacts at a bonding distance (2.47, 2.52 Å).", "series": ["The ions of M(vinyl)3, in the gas", "The ions of LaX3, in the gas", "The ions of LaH₃₋ₙ(vinyl)ₙ, in the gas", "The ions of La(vinyl)₃₋ₙClₙ, in the gas"], "method": {"structure": "The lowest form found of the neutral, a singlet, from starts that the learned potential OrbMol-v2 proposed. It was relaxed in ωB97X-D3(BJ), in PySCF.", "cross_section": "The binary-encounter-Bethe (BEB) model of Kim and Rudd (Phys. Rev. A 50, 3954), a formula with no fitted constant, on the binding and kinetic energies of Hartree–Fock orbitals from PySCF 2.15.1. Those are in def2-TZVP. The level with the largest share (82%) of the orbital that ωB97X-D3(BJ)'s ion lacks is moved to ωB97M-V's vertical ionisation energy, as is any that lies above that, and the others keep Hartree–Fock's energies, which are often too deep. The rates depend strongly on those levels, so they're rougher than the peak. It's the total over all the ions that a collision gives, but leaves out excitation followed by autoionisation. Orbitals of like energies are listed together. Atoms beyond Ne have that basis uncontracted, and SBKJC core potentials, after Huo and Kim (Chem. Phys. Lett. 319, 576). Ionisation from those cores is left out.", "on_G₀W₀'s_levels": "The same sum, on ωB97X-D3(BJ)'s orbitals in that basis, with their binding energies from PySCF's G₀W₀ (density-fitted, by analytic continuation), and with no level moved. Each estimates a band of the photoelectron spectrum, without spin–orbit coupling, though beyond about 20 eV a real band often breaks up into satellites. Levels that DFT puts deeper than 40 eV only keep DFT's energies, and are marked so. A level's make-up is Löwdin's, in the free atoms' orbitals.", "dipole_and_polarisability": "ωB97M-V without its VV10 term, in PySCF, with all electrons in x2c-TZVPPall and diffuse functions. The polarisability is the electronic part alone, from the dipole in small static fields."}, "checks_against_measurements": ["On 1 measured peak cross section of a transition metal's compound, BEB on Hartree–Fock's levels is off by 0.30 Å² (2.0%), but that is too few to judge. BEB on G₀W₀'s levels is off by 9.7%.", "The rates, and the cross sections away from the peak, aren't checked.", "On 23 measured first photoelectron bands of transition metals' compounds (mostly closed shells), G₀W₀ is off by a mean of 0.25 eV (2.6%) and at most 0.7 eV, which passes the limit of 5% that was set beforehand. Their deeper levels aren't checked.", "On 16 measured polarisabilities (of hydrides, halides, three metallocenes and OsO4), ωB97M-V is off by a mean of 0.31 Å³ (3.6%), which passes the limit of 6% that was set beforehand, as do its trends. It had no case like this one, so this counts as unchecked."], "vertical_ionisation_energy_eV": {"ωB97M-V": 8.45, "PBE0-D3(BJ)": 8.0, "r²SCAN-D4": 7.72, "B2GP-PLYP-D3(BJ)": 8.36, "CCSD(T)": 8.36}, "Hartree–Fock_orbitals_[binding_eV,kinetic_eV,electrons]": [[9.3, 30.9, 2, "moved to the ionisation energy"], [9.6, 30.4, 2], [9.9, 27.6, 4], [10.2, 25.3, 2], [10.5, 24.7, 2], [14.5, 31.2, 4], [14.7, 31.0, 2], [16.4, 28.1, 4], [16.8, 26.4, 2], [20.5, 32.6, 6], [26.1, 34.7, 4], [27.3, 31.9, 2], [27.8, 32.2, 2], [29.0, 29.2, 4], [48.1, 17.0, 2], [305.2, 436.0, 12]], "BEB_cross_section_Å²": {"10 eV": 0.405, "12 eV": 2.19, "15 eV": 4.8, "20 eV": 9.06, "30 eV": 14.9, "50 eV": 19.7, "70 eV": 20.5, "100 eV": 19.6, "200 eV": 15.2, "500 eV": 8.79, "1000 eV": 5.29}, "its_peak": {"eV": 69, "Å²": 20.5}, "BEB_rate_coefficient_for_Maxwellian_electrons_m³_per_s": {"kT = 2 eV": {"value": 9.8e-16, "with_the_methods'_highest_and_lowest_ionisation_energies": [9.8e-16, 1.2e-15]}, "kT = 3 eV": {"value": 6.6e-15, "with_the_methods'_highest_and_lowest_ionisation_energies": [6.6e-15, 7.4e-15]}, "kT = 5 eV": {"value": 3.6e-14, "with_the_methods'_highest_and_lowest_ionisation_energies": [3.6e-14, 3.8e-14]}, "kT = 10 eV": {"value": 1.6e-13, "with_the_methods'_highest_and_lowest_ionisation_energies": [1.6e-13, 1.7e-13]}}, "on_G₀W₀'s_levels": {"G₀W₀_levels_[binding_eV,kinetic_eV,electrons,make-up]": [[8.5, 32.0, 2, "67% C 2p"], [8.7, 31.4, 2, "61% C 2p"], [9.0, 30.3, 2, "61% C 2p"], [10.0, 26.8, 4, "94% C 2p"], [10.3, 25.7, 2, "87% C 2p"], [13.4, 31.9, 6, "58% C 2p, 34% H 1s"], [15.1, 28.5, 4, "63% C 2p, 28% H 1s"], [15.4, 26.8, 2, "64% C 2p, 28% H 1s"], [18.4, 33.5, 6, "34% C 2p, 32% H 1s"], [23.0, 39.6, 4, "48% C 2s, 22% La 5p"], [23.6, 40.5, 2, "61% C 2s"], [25.4, 24.8, 4, "82% La 5p"], [25.8, 24.8, 2, "71% La 5p"], [43.4, 17.2, 2, "94% La 5s", "DFT's"], [279.2, 435.5, 12, "99% C 1s", "DFT's"]], "BEB_cross_section_Å²": {"10 eV": 0.726, "12 eV": 2.68, "15 eV": 5.62, "20 eV": 10.5, "30 eV": 17.1, "50 eV": 22.1, "70 eV": 22.8, "100 eV": 21.7, "200 eV": 16.7, "500 eV": 9.58, "1000 eV": 5.75}, "its_peak": {"eV": 67, "Å²": 22.8}, "BEB_rate_coefficient_for_Maxwellian_electrons_m³_per_s": {"kT = 2 eV": 1.2e-15, "kT = 3 eV": 7.9e-15, "kT = 5 eV": 4.2e-14, "kT = 10 eV": 1.8e-13}, "agreement": "Its first level, at 8.53 eV, is 1% above ωB97M-V's vertical ionisation energy without its spin–orbit shift. Its peak is 11% above that on Hartree–Fock's levels, and its rate at kT = 3 eV is 20% above theirs."}, "in_ωB97M-V": {"dipole_moment_D": 2.3, "mean_polarisability_Å³": 18.1}, "atoms_in_ωB97X-D3(BJ)_Å": "La 0.000 0.000 0.000; C -1.853 -1.992 -0.830; C -2.123 -1.248 0.253; H -0.927 -1.835 -1.449; H -2.453 -2.806 -1.259; H -3.061 -1.485 0.772; C 0.917 0.886 2.501; C 1.556 -0.139 1.911; H 0.075 1.441 2.010; H 1.125 1.321 3.489; H 2.377 -0.578 2.494; C 0.225 1.712 -2.264; C -0.181 2.215 -1.089; H 0.430 0.615 -2.407; H 0.399 2.250 -3.207; H -0.363 3.298 -1.070", "run_times": ["ωB97X-D3(BJ) relaxations of a neutral species, with its vibrations, and its single points in four functionals and with spin–orbit coupling, and its ions at that structure, its Hartree–Fock orbitals and its dipole in small fields, in PySCF (16 atoms): 920 s on 8 vCPUs (AMD EPYC).", "ωB97X-D3(BJ) single points of a neutral and its cation, with the neutral's Hartree–Fock orbitals and G0W0 levels, in PySCF (16 atoms): 80 s on 8 vCPUs (AMD EPYC)."]}